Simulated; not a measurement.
{"formula": "RaBiBS4", "space_group": "C2/m", "property": "refractive index and optical absorption", "method": {"name": "r²SCAN+rVV10 by independent particles, moved to HSE06's gap, without excitons, local fields, phonons or spin–orbit coupling", "program": "dft", "known_error": "In our tests on 54 crystals with direct gaps over 1.2 eV, it missed the refractive index measured below the gap by 3% on average, while Abbe numbers were about a quarter too high, and absorption near the edge was often only half the measured."}, "notes": ["Local fields, which are strong in a molecule or a molecular ion, would lower the index most along its bonds, and can halve the birefringence. If p, d or f levels of Bi form a band edge, spin–orbit coupling mixes them, which can brighten a weak or forbidden transition, though not one that parity forbids, and can shrink the spread between polarisations.", "The onsets share the error of HSE06's gap. In our tests on 56 compounds of Tl, Pb or Bi, HSE06 without spin–orbit coupling missed the measured gap by 0.5 eV on average, and was usually too wide.", "Coordinates of k are in the reciprocal axes of the conventional cell.", "The remaining notes are on the crystal's structure and ground state.", "Nearly all the compounds of Ra from which the hull is built are copies of like elements' compounds, so a missing competing phase is likelier than usual.", "Without spin–orbit coupling, the gap in r²SCAN+rVV10 of a compound of Pb, Bi or Po can be far wider than the real one, as it is in PbTe and Bi₂Te₃.", "With spin–orbit coupling a gap in r²SCAN+rVV10 is usually too narrow, so it needn't be nearer the real one than the gap without."], "caution": "Some of these results are doubtful; see the notes after them.", "values": {"refractive_index_at_long_wavelengths": 2.49, "electronic_permittivity": 6.18, "refractive_index_at_589_nm": 2.68, "refractive_index_at_589_nm_by_polarisation": {"at 35° from a": 2.39, "at 24° from c": 2.66, "along b": 2.96}, "birefringence_at_long_wavelengths": 0.396, "birefringence_at_589_nm": 0.568, "abbe_number": 8.9, "onset_of_direct_absorption_at_1_per_μm_eV": 3.05, "onset_above_band_gap_eV": 0.3, "onset_of_direct_absorption_at_10_per_μm_eV": 3.2, "direct_absorption_at_589_nm_per_μm": 0, "efficiency_of_an_ideal_solar_cell_0.5_μm_thick_by_direct_absorption_percent": 3.6}, "structure": {"cell": {"a": 15.246, "b": 6.275, "c": 7.679, "beta": 101}, "sites": [["Ra", "4i", 0.1821, 0, 0.194], ["Bi", "4i", 0.4561, 0, 0.2431], ["B", "4i", 0.1016, 0, 0.6529], ["S", "4i", 0.0334, 0, 0.8185], ["S", "4i", 0.346, 0, 0.9548], ["S", "8j", 0.1362, 0.2489, 0.5685]], "relaxed_in": "r²SCAN+rVV10", "starting_structure": "a guess, made by putting other elements into another crystal's structure, with its cell estimated from like compounds, by learned potentials and a fit to DFT's volumes"}, "ground_state": {"method": "r²SCAN+rVV10", "program": "dft", "energy_above_hull_meV_per_atom": 0, "magnetic_order": "none"}, "notes_on_the_results": {"notes": ["Every transition is moved up by 0.50 eV, which makes the least direct gap 2.96 eV, as in HSE06. The band gap in HSE06 is 2.75 eV, and without phonons nothing is absorbed between the two.", "The transition across r²SCAN+rVV10's least direct gap, at the zone-boundary point k = (1, 0, 0), is forbidden or nearly so: its Kane energy 2|p|²/m is under 0.01 eV. The first transition at that point whose mean Kane energy is 1 eV or more lies 0.59 eV higher.", "Some polarisation reaches 1 per μm at 3.04 eV, and at 3.30 eV all of them do, a spread of 0.26 eV. The first polarisation lies along b and the last at 37° from a, 90° apart.", "Up to 10 eV, the mean ε₂, smoothed by 0.1 eV, has peaks of 7.9 at 4.0 eV, 7.7 at 5.4 eV and 5.9 at 7.2 eV.", "Sunlight (AM1.5G) offers 3.6 mA/cm² above the band gap of 2.75 eV, of which a film 500 nm thick on a mirror, with no reflection at its front, absorbs 1.6 by direct transitions. With only the radiative loss of a perfect absorber with that gap, a film's efficiency would be 3.6%.", "Spin–orbit coupling, which is left out, narrows the least direct gap by 0.27 eV, and may move the onsets by as much. The Abbe number would be lower, with the edge so near to blue light. A solar cell's efficiency could be far from this one."]}, "run_times": {"this_property": ["HSE06 single point with band energies (14 atoms, 30 k-points, bands at 7 k-points): 19 s on 32 vCPUs (Intel Xeon).", "r²SCAN+rVV10 single point with independent-particle optics, 2 runs (14 atoms, 50 k-points): 59 s (1 k-point for the optics, 35 empty bands) and 15 min (76 empty bands, k·p interpolation between the k-points) on 4 vCPUs (Intel Xeon).", "Together these used 74 vCPU-minutes."]}}